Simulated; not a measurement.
{"formula": "LiPa8S17", "space_group": "C2/m", "property": "magnetic ground state among collinear orders", "method": {"name": "r²SCAN", "program": "dft", "known_error": "On compounds of Ce, Yb and the actinides in our tests, it told rightly whether a magnet has a net moment or is an antiferromagnet in 29 of 41, and gave moments to 30 of 43 that have no magnetic order. Its competing phases and elements may have used any of our builds. Put on one zero, their energies agreed within 0.13 meV per atom in nine of ten, but about one magnetic run in fifty ended in another state."}, "notes": ["The moments are spins alone, and a site's is that within a sphere whose radius is about 0.4 of its atom's shortest bond.", "A label such as Pa1 counts that element's sites, in the structure's order.", "The values with spin–orbit coupling rest on a further run, with no atom moved and the spins started along c. All the others leave it out.", "The polarisation is averaged over about 0.1 eV.", "Few compounds of Pa have been made, so a missing competing phase is likelier than usual.", "A partly filled 5f shell has several states in r²SCAN, and a calculation can end in one that is up to 0.1 eV per atom above the lowest, with another gap and another ranking of the magnetic orders.", "The moments on protactinium are the spins alone, without the orbital moment, which opposes the spin and is usually as large or larger. The real moments on protactinium, and their order, may be quite different, or they may vanish.", "r²SCAN can give a metal moments that are too large, or that the real one lacks, and can choose the wrong order."], "caution": "Some of these results are doubtful; see the notes after them.", "values": {"magnetic_order": "ferromagnetic", "kind_of_order_is_decided_in_this_method": true, "net_moment_μB_per_formula_unit": 7.0, "magnetisation_T": 0.14, "site_moments_μB": {"Pa1": 0.71, "Pa2": 0.68, "Pa3": 0.81, "S1": -0.03, "S2": -0.03, "S5": -0.04, "S7": -0.03}, "spin_polarisation_at_fermi_level_percent": 100, "whole_band_gap_of_the_insulating_spin_eV": 1.86, "with_spin_orbit": {"sizes_of_spin_moments_μB": {"Pa": {"from": 0.56, "to": 0.72}}, "net_spin_moment_μB_per_formula_unit": 6.21}, "without_it_on_the_same_k_points": {"sizes_of_spin_moments_μB": {"Pa": {"from": 0.68, "to": 0.81}}, "net_spin_moment_μB_per_formula_unit": 7.0}, "list_of_orders": [{"order": "parallel spins", "energy_meV_per_magnetic_atom": 0}, {"order": "spins opposed in none of the Pa2–Pa3 pairs at 4.04 Å, none of the Pa1–Pa3 pairs at 4.12 Å, none of the Pa1–Pa1 pairs at 4.44 Å, all of the Pa2–Pa3 pairs at 4.49 Å, all of the Pa1–Pa2 pairs at 5.40 Å, none of the Pa1–Pa3 pairs at 5.44 Å and none of the Pa1–Pa2 pairs at 5.50 Å", "energy_meV_per_magnetic_atom": 7.5}, {"order": "spins opposed in none of the Pa2–Pa3 pairs at 4.04 Å, none of the Pa1–Pa3 pairs at 4.12 Å, all of the Pa1–Pa1 pairs at 4.44 Å, none of the Pa2–Pa3 pairs at 4.49 Å, none of the Pa1–Pa2 pairs at 5.40 Å, all of the Pa1–Pa3 pairs at 5.44 Å and all of the Pa1–Pa2 pairs at 5.50 Å", "energy_meV_per_magnetic_atom": 7.7}, {"order": "spins opposed in all of the Pa2–Pa3 pairs at 4.04 Å, none of the Pa1–Pa3 pairs at 4.12 Å, all of the Pa1–Pa1 pairs at 4.44 Å, none of the Pa2–Pa3 pairs at 4.49 Å, all of the Pa1–Pa2 pairs at 5.40 Å, all of the Pa1–Pa3 pairs at 5.44 Å and all of the Pa1–Pa2 pairs at 5.50 Å", "energy_meV_per_magnetic_atom": 33}]}, "structure": {"cell": {"a": 13.464, "b": 8.41, "c": 10.502, "beta": 101.72}, "sites": [["Li", "2a", 0, 0, 0], ["Pa", "4i", 0.2023, 0, 0.4566], ["Pa", "4i", 0.313, 0, 0.9808], ["Pa", "8j", 0.0591, 0.2408, 0.7051], ["S", "2c", 0, 0, 0.5], ["S", "4i", 0.0603, 0, 0.2301], ["S", "4i", 0.2132, 0, 0.7208], ["S", "4i", 0.3036, 0, 0.2478], ["S", "4i", 0.4802, 0, 0.8318], ["S", "8j", 0.1271, 0.3046, 0.4679], ["S", "8j", 0.1355, 0.194, 0.9644]], "relaxed_in": "r²SCAN", "starting_structure": "a guess, made by putting other elements into another crystal's structure, and relaxing or resizing it with learned potentials"}, "ground_state": {"method": "r²SCAN", "program": "dft", "energy_above_hull_meV_per_atom": 0}, "notes_on_the_results": {"notes": ["By their coarse meshes of k-points, the list's energies can be several meV off.", "The pairs that S bridges at over 140° are Pa–S–Pa at 5.40 to 5.89 Å (149 to 180°).", "This is the lowest state found from 35 collinear starts. The list's distances and energies, per Pa, are from rougher runs with fewer k-points, on the structure relaxed from parallel spins. With the full k-points, and relaxed only where that promised a gain, the best other state lies 7.4 meV per Pa higher. The list leaves out further states, from +12.2 up.", "It is a half-metal, with its gap in the minority spin. r²SCAN puts the filled 5f levels of protactinium too high and the empty ones too low, which can close a gap, and then makes its magnetic order and spin polarisation unreliable.", "Spin–orbit coupling takes the ground state's density of states at the Fermi level from 0.42 to 0.69 per eV per atom. So large a change may come from a sharp peak, and is then unreliable."]}}